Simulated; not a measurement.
{"film": "amorphous In–Ga–Zn oxide (In:Ga:Zn = 2:1:1)", "defect": "one added H", "method": "Plane-wave PAW DFT in VASP 6.6.1, with the potentials In_d, Ga_d_GW, Zn, O and H, at 450 eV, in a periodic amorphous cell of about 72 metal atoms, made self-consistent at the one k-point (¼, ¼, ¼). Each run begins with a rough one in PBEsol, which in a charged cell gives a BRMIX warning, as it starts from neutral atoms. Every run is a single point at a structure that r²SCAN relaxed in our DFT code, in a cell that a learned potential had quenched. A defect's structure is a minimum from a search about one site. It needn't be the lowest there, nor its charge the stable one. The cell has one defect for about 100 O, and a uniform background cancels any charge. Its O are matched to the perfect film's by the least movement, which also names any vacant site, and a distance from the defect is from the nearest of that site and its H. r²SCAN and LAK are meta-GGAs, and HSE06 is a screened hybrid. A shift is a core electron's binding energy, as XPS sees it, less its element's mean in the perfect cell. An initial-state shift has no hole, and is that of the depth of r²SCAN's 1s level, for the metals too. A shift with the hole comes from the cost in total energy of taking an electron from one atom's O 1s, In 3d, Ga 2p or Zn 2p shell and out of the cell, while the valence electrons relax, without spin, and the atoms and the other core electrons are held. That cost less the 1s level's depth is set against its mean over eight O, or two atoms of that metal, drawn at random from the perfect cell, and the difference is added to the initial-state shift. A defect's cell is aligned with the perfect one on the levels of the half of the atoms that lie furthest from the defect. The atoms described are any hydroxyl's O, the nearest metal to any H on metal and, where electrons are trapped, the nearby metal or pair of metals whose spheres gain most s electrons in r²SCAN. Beside an H, those must also match the metals that hold the electrons in our DFT code. If that leaves no O or no metal, the most changed one is added, which is that within 4 Å whose 1s level the defect moves most, up or down. In, Ga and Zn count as bonded to O within 2.65, 2.35 and 2.5 Å, and to H within 2.45, 2.2 and 2.25, and H to O within 1.3.", "film's_making": "The film is modelled by 8 cubic, periodic and stoichiometric cells of 171 atoms, with no surface and no hydrogen of their own. A learned potential cooled each from a melt, at 10 K/ps from 1,900 to 700 K, at no pressure. r²SCAN relaxed the cells to zero pressure, though a cube keeps a shear stress of about 1 GPa, and aged them: it put a vacancy (neutral, and +2) or a proton at each O, or a hydride beside each metal atom, relaxed, undid that and relaxed again, and kept any form that was over 0.04 eV lower with no O–O or metal–metal bond. A wider search can still find lower ones. A sputtered or ALD film isn't made so, and its structure may differ.", "known_errors": "An initial-state shift can have the wrong sign beside a defect: in our first 450 or so defects, r²SCAN's hole added 0.4 to 1.0 eV at a hydroxyl, and took 0.3 to 1.0 eV from a metal with trapped electrons, 0.2 ± 0.1 from a hydride's metal and 0.1 ± 0.2 from an O beside a vacancy. Beside a charged defect that was alone, with no free carriers, the shifts would be roughly 0.2 eV higher for each positive charge and lower for each negative one, which can be 100% of them, and that isn't added. The few drawn atoms leave the zero of the shifts with a hole unsure by about 0.04 eV, or 8% of a shift of 0.5 eV. In five defects' cells, a cutoff of 600 eV or four k-points moved r²SCAN's shifts by at most 0.01 eV, or 2% of their mean size. Between gases, such shifts were within about 5% of those of PySCF with all electrons, though each metal had only two or three gases. No larger cell was tried, and no second code has repeated a film.", "lab_check": "Against hydroxyls' measured O 1s shifts in eight crystalline hydroxides and oxyhydroxides, r²SCAN's were 14% (0.16 eV) off on average, mostly too small, which passes our bar of 25%. LAK's and HSE06's were 12% off. In amorphous InGaZnO₄, ZnGa₂O₄ and ZnAl₂O₄, seven separations of O 1s from a metal's line, less the same in that metal's own oxide, were 92% (0.23 eV) off in r²SCAN, which misses that bar, though the sources themselves scatter by 0.1 to 0.3 eV. The shifts of metal–metal bonds in GaSe and InSe had the right sign and were 33% too small, but are too few for a test. No shift at a vacancy or a hydride was checked.", "series": "XPS shifts: added H atoms in amorphous In–Ga–Zn oxide (In:Ga:Zn = 2:1:1)", "cell": {"name": "cell 3, site 146", "atoms_with_no_defect": "In36 Ga18 Zn18 O99", "side_Å": 13.0, "film's_density_g/cm³": 6.1}, "charge": "−1", "hydrogen_is": "a hydroxyl", "atoms_within_4_Å_of_the_defect_or_described_below,_by_their_numbers_in_this_cell,_xyz_in_Å": "H 171: 0.00 0.00 0.00; O 162: 0.44 0.86 0.15; O 82: -1.32 -1.45 -0.15; Ga 45: -0.87 1.91 1.12; O 116: -1.40 0.51 2.20; O 107: -2.09 1.64 -0.22; In 4: 2.51 1.02 0.06; In 14: -2.86 -0.18 0.48; Zn 62: -1.14 -1.74 -2.07; O 160: 0.87 -1.82 2.33; In 18: -0.32 -2.96 1.01; Zn 66: 1.29 -0.51 -2.96; O 146: 3.12 -0.99 0.46; O 136: 2.70 0.30 -1.91; O 76: 0.80 -2.48 -2.24; O 89: 0.63 1.38 -3.24; Zn 65: 0.65 2.91 -2.01; O 156: 0.22 3.26 1.80; In 16: -0.45 -0.83 3.63; O 131: 2.02 3.10 -0.66; Ga 46: 2.65 -1.85 1.99; O 102: 1.87 -3.43 0.47; In 13: -1.35 0.45 -3.70; O 112: 3.01 1.53 2.08", "about_this_form": ["This form is a minimum in r²SCAN, but not in HSE06. Relaxing it in HSE06 in our DFT code led to another structure, with a move of 0.7 Å and a formation energy about 0.1 eV lower. All values here, HSE06's included, are at r²SCAN's structure.", "In r²SCAN this form's highest filled level lies over the conduction edge or within 0.3 eV of it, so in a larger cell the band may take its electrons.", "Its H is bonded as at charge +1, and metals nearby trap the two further electrons. Except in Ga-rich films with no In, such forms nearly always lie over their site's form at +1 in HSE06, even with the Fermi level at the conduction edge.", "The film doesn't go back once this defect is undone, so its changes include a lasting rearrangement."], "atoms": [{"line": "O 1s of atom 162", "is": "a hydroxyl's O", "neighbours_(and_how_many_O_each_metal_has)": "Ga at 1.93 Å (5 O), In at 2.08 Å (6 O); H at 0.979 Å", "from_the_defect_Å": 0.98, "in_the_perfect_film": "Ga at 1.84 Å (4 O), Zn at 1.94 Å (4 O), In at 2.03 Å (6 O)", "moved_from_there_Å": 0.5, "initial-state_shift_in_r²SCAN_eV": 0.22, "of_which_the_change_from_the_perfect_film_eV": 0.75, "shift_with_the_hole_eV": {"r²SCAN": 1.19, "LAK": 1.33, "HSE06": 1.17}}, {"line": "In 3d of atom 13", "is": "a metal with a share of the trapped electrons", "neighbours": "O at 2.13, 2.24, 2.27 and 2.35 Å; nearest metal Zn at 2.73 Å", "from_the_defect_Å": 3.96, "in_the_perfect_film": "O at 2.05, 2.06, 2.16, 2.17 and 2.26 Å; nearest metal Zn at 2.97 Å", "moved_from_there_Å": 0.42, "s_electrons_gained_in_r²SCAN": 0.13, "initial-state_shift_in_r²SCAN_eV": 0.0, "of_which_the_change_from_the_perfect_film_eV": -0.27, "shift_with_the_hole_eV": {"r²SCAN": -0.53, "LAK": -0.58, "HSE06": -0.66}}], "other_atoms_within_4_Å": {"columns": "the atom (and its neighbours), its distance from the defect in Å, its initial-state shift in r²SCAN, and the change in that from the perfect film, in eV", "rows": ["O 82 (In2Zn) 1.97 -0.23 0.09", "Ga 45 (5 O, was 4 O) 2.38 -0.09 0.07", "O 116 (In3Ga) 2.66 -0.48 -0.17", "O 107 (InGaZn) 2.67 -0.47 -0.35", "In 4 (6 O) 2.71 -0.58 0.10", "In 14 (5 O) 2.90 0.15 -0.05", "Zn 62 (3 O, was 4 O) 2.94 0.30 0.47", "O 160 (In2Ga, was In2GaZn) 3.08 -0.45 -0.66", "In 18 (6 O) 3.14 -0.10 -0.30", "Zn 66 (4 O) 3.27 -0.01 -0.10", "O 146 (InGaZn) 3.30 -0.07 -0.21", "O 136 (InGaZn) 3.32 -0.71 -0.49", "O 76 (GaZn3) 3.44 0.26 -0.23", "O 89 (In2Zn2, was InZn3) 3.58 -0.47 -0.97", "Zn 65 (4 O) 3.60 0.12 -0.04", "O 156 (InGaZn2) 3.73 0.43 -0.01", "In 16 (6 O) 3.75 -0.34 -0.39", "O 131 (In2Zn2) 3.76 0.19 0.17", "Ga 46 (5 O) 3.80 -0.12 -0.28", "O 102 (InGa2Zn) 3.93 0.03 -0.15", "O 112 (In4) 3.97 -0.36 0.03"]}, "initial-state_shifts_in_r²SCAN_of_the_cell's_98_O_other_than_a_hydroxyl's": {"mean_change_from_the_perfect_film_of_the_12_within_4_Å_eV": -0.25, "greatest_eV": {"here": 1.08, "at_the_same_sites_in_the_perfect_film": 0.96}, "number_over_+0.8_eV": {"here": 1, "at_the_same_sites_in_the_perfect_film": 1}}, "rough_addition_to_the_shifts_beside_the_defect_if_it_were_alone,_with_no_background_or_free_carriers,_as_a_point_charge_in_the_film's_calculated_static_permittivity_eV": -0.19, "mean_seconds_for_one_hole_on_16_vCPUs,_with_the_last_two_starting_from_r²SCAN's_orbitals": {"the start in PBEsol": 246, "r²SCAN": 444, "LAK": 567, "HSE06": 2536}, "run_times": ["r²SCAN ground state, with core levels and field gradients, in VASP, 2 runs (171 to 172 atoms): 623 to 649 s each on 16 vCPUs (AMD EPYC, Intel Xeon).", "single points with a core hole in r²SCAN, then LAK, then HSE06, in VASP, 2 runs (172 atoms): 2,578 to 5,012 s each on 16 vCPUs (AMD EPYC).", "LAK ground state, with core levels and field gradients, in VASP (172 atoms): 1,201 s on 16 vCPUs (AMD EPYC).", "HSE06 ground state, with core levels and field gradients, in VASP (172 atoms): 3,526 s on 16 vCPUs (AMD EPYC)."]}